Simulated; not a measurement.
{"formula": "Sc2NiIr5B2", "space_group": "P4/mbm", "property": "Mössbauer parameters", "of": {"nucleus": "193Ir"}, "method": {"name": "r²SCAN", "program": "dft", "known_error": "These runs use the DFT code's usual PAW data, as the ground state did."}, "notes": ["The hyperfine field rests on the calculated magnetic order, leaves out its orbital and dipolar parts, which can be as large, and isn't given as a value. It has hardly been tested at this nucleus, and may be several times off.", "Spin–orbit coupling is left out, which can move the gradients at and beside Ir. In our tests it moved some heavy elements' by next to nothing, and Bi's in Bi₂Se₃ by over half.", "The gradients are those of the magnetic state, whose order, uneven filling of the orbitals or slight distortion can give a site a gradient or an asymmetry that the structure's symmetry forbids.", "Where the asymmetry is near 1, the signs and Vzz's axis say little.", "The remaining notes are on the crystal's structure and ground state.", "r²SCAN can give a metal moments that are too large, or that the real one lacks, and can choose the wrong order."], "values": {"sites": {"Ir1": {"isomer_shift_mm_per_s": 0.23, "quadrupole_splitting_mm_per_s": 2.8, "Vzz_1e21_V_per_m2": 16.1, "asymmetry": 0.9, "Vzz_axis": "along c", "contact_hyperfine_field_T": null}, "Ir2": {"isomer_shift_mm_per_s": 0.07, "quadrupole_splitting_mm_per_s": -0.81, "Vzz_1e21_V_per_m2": -5.23, "asymmetry": 0.15, "Vzz_axis": "at right angles to c", "contact_hyperfine_field_T": null}}, "mean_isomer_shift_mm_per_s": 0.1}, "structure": {"cell": {"a": 9.354, "c": 2.988}, "sites": [["Sc", "4g", 0.1766, 0.6766, 0], ["Ni", "2a", 0, 0, 0], ["Ir", "2c", 0, 0.5, 0.5], ["Ir", "8j", 0.0693, 0.2147, 0.5], ["B", "4g", 0.3734, 0.8734, 0]], "relaxed_in": "r²SCAN", "starting_structure": "a calculated one from the Materials Project"}, "ground_state": {"method": "r²SCAN", "program": "dft", "energy_above_hull_meV_per_atom": 28, "magnetic_order": "antiferromagnetic"}, "notes_on_the_results": {"notes": ["The parameters are for atoms at rest. Velocities are for the γ ray of 73 keV. The splitting has the sign of eQVzz, for the ground level's tabulated quadrupole moment Q of +751 mb (Stone, IAEA, INDC(NDS)-0833, 2021). A site's number counts its element's sites in the structure's order.", "At Ir1 the calculation gives a contact hyperfine field of zero.", "At Ir2 the calculation gives a contact hyperfine field of zero.", "By Löwdin's projections in the DFT code, Ir1's d orbitals hold 7.88 electrons, and dxy + dx²−y² − (dxz + dyz)/2 − dz² is +0.10, with z along the axis of Vzz; Ir2's d orbitals hold 7.96 electrons, and dxy + dx²−y² − (dxz + dyz)/2 − dz² is +0.07, with z along the axis of Vzz. These counts move charge from anions to cations, so they compare only between sites with like neighbours, and to about 0.03 electron. A positive imbalance makes Vzz more positive, but uneven p orbitals, which aren't counted, often outweigh it.", "The isomer shift is against Ir metal, from the density at the nucleus by a straight line that is fitted to the measured shifts of 7 sites. So few sites make the known error itself unsure, and five of them are complex ions, which we calculated in salts of our own choice."]}, "run_times": {"this_property": ["r²SCAN single point with electric field gradients (40 atoms, 192 k-points, spin-polarised): 99 s on 16 vCPUs (Intel Xeon).", "r²SCAN single point with electric field gradients on a coarser k-mesh as a check (40 atoms, 175 k-points, spin-polarised): 1.8 min on 16 vCPUs (Intel Xeon).", "r²SCAN single point (40 atoms, 200 k-points, spin-polarised): 2.5 min on 16 vCPUs (AMD EPYC).", "Together these used 96 vCPU-minutes."]}}